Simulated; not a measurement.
{"formula": "KNaIn2Br8", "space_group": "I-4m2", "property": "spin–orbit splittings at the band edges", "method": {"name": "r²SCAN with spin–orbit coupling", "program": "dft", "known_error": "In our tests on 11 semiconductors with no atom heavier than tellurium, r²SCAN's split-off energies were typically 5% under the measured ones (in Carrier and Wei, arXiv:cond-mat/0403409), while its gaps are usually too narrow, and its spin splittings have had only one test against measurement (Sakano et al., arXiv:1205.3005)."}, "notes": ["The bands, and so the gap, were made self-consistent with spin–orbit coupling, with no atom moved.", "The remaining notes are on the crystal's structure and ground state.", "The gap of a halide in r²SCAN+rVV10 is typically 25 to 35% too narrow, by our tests."], "values": {"r²SCAN_gap_without_the_coupling_eV": 3.39, "r²SCAN_gap_with_the_coupling_eV": 3.28, "valence_top_at": "Γ", "conduction_bottom_at": "Γ", "valence_spin_splitting_meV": 0, "valence_spin_splitting_coefficient_α_eV_Å": "under 0.05", "conduction_spin_splitting_meV": 0, "conduction_spin_splitting_coefficient_α_eV_Å": "under 0.05"}, "structure": {"cell": {"a": 10.168, "c": 8.651}, "sites": [["K", "2a", 0, 0, 0], ["Na", "2c", 0, 0.5, 0.25], ["In", "2b", 0, 0, 0.5], ["In", "2d", 0, 0.5, 0.75], ["Br", "8i", 0.1955, 0, 0.6786], ["Br", "8i", 0.3129, 0, 0.0607]], "relaxed_in": "r²SCAN+rVV10", "starting_structure": "a calculated one from the Alexandria database"}, "ground_state": {"method": "r²SCAN+rVV10", "program": "dft", "energy_above_hull_meV_per_atom": 77, "magnetic_order": "none"}, "notes_on_the_results": {"notes": ["Without the coupling, neither edge is a threefold level that lies clear of the other bands, so no split-off energy is given.", "Spins at the valence edge: the band's two branches lie within 1 meV of each other. Near Γ they have no splitting that is linear in k, or one with a coefficient under 0.05 eV Å. The fit gives about 0.031, which is too small to be resolved here.", "Spins at the conduction edge: the band's two branches lie within 1 meV of each other. Near Γ they have no splitting that is linear in k, or one with a coefficient under 0.05 eV Å. The fit gives about 0.006, which is too small to be resolved here."]}, "run_times": {"this_property": ["r²SCAN single point, 2 runs (12 atoms): 10 s (3×3×3 k-mesh) and 12 s (5×5×5 k-mesh) on 4 vCPUs.", "r²SCAN single point with band energies, 2 runs (12 atoms, 3×3×3 k-mesh): 12 s (bands at 21 k-points) and 16 s (bands at 38 k-points) on 4 vCPUs (AMD EPYC).", "r²SCAN+SOC single point with band energies (12 atoms, 3×3×3 k-mesh, with a search for the band edges over many further k-points): 47 s on 16 vCPUs (Intel Xeon).", "Together these used 16 vCPU-minutes."]}}